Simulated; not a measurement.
{"property": "migration barrier of a dopant or an impurity", "host": "Ti", "host_structure": "hcp", "guest": "Re", "defect": "Re on a site of Ti, paired with a vacancy of Ti", "definition": "The highest point of the lowest path that was found on which the guest can travel without end in at least one direction, counted from the defect's lowest form (a form is a relaxed local minimum). As for diffusion in equilibrium, the path needn't pass through that form, though a guest that starts there has to get out of it first. Only paths on which the vacancy stays within 4.2 Å of the guest's site count, so the path has any way that the vacancy needs round the guest as well as their exchange. It leaves out the energy to form the vacancy.", "method": "Plane-wave PAW DFT in our DFT code, on the host's r²SCAN lattice, with the supercell fixed and all atoms free. Forms were relaxed from many starts and joined by climbing-image elastic bands, in r²SCAN at 420 eV, in 96 sites with 2×2×2 k-points. In all it took 31 relaxations and 38 bands in r²SCAN. r²SCAN's barrier is from single points on the deciding structures, at 520 eV with 4×4×3 k-points. It has no spin polarisation. There is no zero-point, thermal, spin–orbit or added dispersion term.", "known_errors": "r²SCAN missed 10 measured activation energies of solutes in Cu and Al by 0.23 eV on average (at worst 0.56 too low). No other host was checked. The search can miss a lower form or path. A second one, with other random starts and twice the effort, moved 3 of 97 barriers by over 0.1 eV. VASP, on the same structures, came within 0.02 eV of 18 r²SCAN barriers of closed-shell defects in hosts with a gap, on average, and 0.11 at worst.", "migration_barrier_eV": {"r2SCAN": 0.83}, "r2SCAN_barrier_is_for_travel": "within the (0 0 1) plane", "highest_hop_in_which_the_guest_moves": {"top_over_the_lowest_form_eV": {"r2SCAN": 0.83}, "top_over_its_own_lower_end_in_r2SCAN_as_relaxed_eV": 0.76}, "diffusion_by_thermal_vacancies": {"about": "The activation energy is the formation energy, less the binding (positive if they attract), plus the migration barrier, all in r²SCAN.", "r2SCAN_vacancy_formation_eV": 2.34, "r2SCAN_binding_of_the_lowest_pair_eV": 0.26, "r2SCAN_activation_energy_eV": 2.91}, "directions": {"about": "These are r²SCAN's as relaxed, and those by extent count from form A. Directions and planes are in the conventional cell, and stand for their equivalents, which together may span more dimensions than one path does. All but the lowest had a lighter search, and so are upper bounds.", "r2SCAN_barriers_by_extent_of_travel_eV": {"within the (0 0 1) plane": 0.82, "in all three dimensions": 0.92}}, "path": {"about": "Structures and energies here are r²SCAN's as relaxed, before the final single points, and energies count from form A. A letter stands for all of a form's copies by symmetry, and a hop may be taken either way. Up to five of the lowest forms are listed, with those on the path. Other atoms than those named may lie well off their sites.", "forms": {"A": {"r2SCAN_energy_eV": 0.0, "is": "Re 0.4 Å from a site of Ti, with a site of Ti empty 2.9 Å from its own. Nearest to the guest are 6 Ti at 2.64 to 2.72 Å and 5 Ti at 2.93 to 3.11 Å."}, "B": {"r2SCAN_energy_eV": 0.05, "is": "Re 0.4 Å from a site of Ti, with a site of Ti empty 2.9 Å from its own. Nearest to the guest are 11 Ti at 2.64 to 3.14 Å."}, "C": {"r2SCAN_energy_eV": 0.15, "is": "Re 0.5 Å from a site of Ti, with a site of Ti empty 2.9 Å from its own. Nearest to the guest are 10 Ti at 2.61 to 3.03 Å."}, "D": {"r2SCAN_energy_eV": 0.15, "is": "Re 0.3 Å from a site of Ti, with a site of Ti empty 4.1 Å from its own. Nearest to the guest are 6 Ti at 2.69 to 2.75 Å and at least 6 Ti at 2.98 to 3.10 Å."}, "E": {"r2SCAN_energy_eV": 0.76, "is": "Re between the sites, which leaves two sites empty, 2.9 Å apart. Nearest to the guest are 1 Ti at 2.34 Å and 7 Ti at 2.76 to 2.91 Å."}}, "hops": [{"hop": 1, "between": ["A", "C"], "largest_moves": "Ti by 2.4 Å", "r2SCAN_energies_along_it_eV": [0.0, 0.03, 0.14, 0.27, 0.25, 0.21, 0.15]}, {"hop": 2, "between": ["C", "B"], "largest_moves": "Re by 0.7 Å", "r2SCAN_energies_along_it_eV": [0.15, 0.23, 0.15, 0.07, 0.05]}, {"hop": 3, "between": ["B", "E"], "largest_moves": "Re by 1.7 Å", "r2SCAN_energies_along_it_eV": [0.05, 0.15, 0.31, 0.58, 0.82, 0.76], "is_the_highest": true}, {"hop": 4, "between": ["B", "B"], "largest_moves": "Ti by 2.3 Å and Re by 0.7 Å", "r2SCAN_energies_along_it_eV": [0.05, 0.16, 0.27, 0.3, 0.47, 0.28, 0.2, 0.05]}], "a_sequence_of_hops_that_repeats": [1, 2, 3, 3, 4, 2, 1], "at_the_highest_saddle": "Nearest to the guest are 1 Ti at 2.41 Å and 5 Ti at 2.73 to 2.84 Å."}, "r2SCAN_as_relaxed_by_sites_in_the_supercell_eV": {"96": 0.82}, "structures": {"about": "The cells are the host's r²SCAN ones. The atoms are those within 4.5 Å of the guest, in Å from it, as r²SCAN relaxed them. The saddle needn't lie beside the lowest form.", "space_group": "P6_3/mmc (194)", "conventional_cell_ang": [[2.935, 0.0, 0.0], [-1.468, 2.542, 0.0], [0.0, 0.0, 4.639]], "supercell_ang": [[11.742, 0.0, 0.0], [-5.871, 10.168, 0.0], [0.0, 0.0, 13.918]], "lowest_form": ["Re 0.00 0.00 0.00", "Ti -1.10 2.39 0.00", "Ti -2.63 -0.24 0.00", "Ti 0.55 1.41 2.18", "Ti -0.95 -1.18 2.18", "Ti -1.04 -1.08 -2.27", "Ti 0.42 1.44 -2.27", "Ti 1.55 -2.48 0.18", "Ti 2.93 -0.10 0.17", "Ti -1.15 -2.85 -0.03", "Ti 1.90 2.42 -0.03", "Ti 1.82 -1.05 -2.29", "Ti -2.45 1.41 2.26", "Ti -2.52 1.46 -2.29", "Ti 0.38 -3.65 -2.35", "Ti 3.35 1.49 -2.35", "Ti 3.36 1.61 2.34", "Ti 0.28 -3.71 2.34"], "highest_saddle": ["Re 0.00 0.00 0.00", "Ti -2.26 -0.83 0.00", "Ti -0.56 -1.47 -2.23", "Ti -0.56 -1.47 2.23", "Ti 0.90 1.06 -2.37", "Ti 0.90 1.06 2.37", "Ti 2.24 1.75 0.00", "Ti -2.03 1.01 -2.23", "Ti -2.03 1.01 2.23", "Ti -0.52 -3.18 0.00", "Ti 2.21 -1.42 -2.17", "Ti 2.21 -1.42 2.17", "Ti 3.80 -0.62 0.00", "Ti 2.26 -3.19 0.00", "Ti -3.50 1.95 0.00", "Ti -0.62 3.52 -2.24", "Ti -0.62 3.52 2.24", "Ti 0.89 4.33 0.00"]}, "warnings_in_any_run_including_those_set_aside": {"cutoff_below_recommended": "The cutoff of 420 eV is below the recommended 500 eV.", "neb_end_point": "The last end point is at least 0.146 eV higher than another geometry on the same side of the energy maximum, so the barrier from this end point is underestimated."}, "run_times": ["a stretch of the search, which is many r²SCAN relaxations and elastic bands, in our DFT code, 9 runs (95 atoms): 1,826 to 8,232 s each on 16 vCPUs (AMD EPYC, Intel Xeon).", "r²SCAN single point, at the higher cutoff and on the finer mesh, in our DFT code, 5 runs (95 atoms): 273 to 304 s each on 16 vCPUs (AMD EPYC).", "r²SCAN relaxation and single point of a cell without the pair, in our DFT code, 3 runs (95 to 96 atoms): 350 to 479 s each on 16 vCPUs (AMD EPYC)."]}